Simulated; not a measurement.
{"formula": "AcOI", "space_group": "P4/nmm", "property": "refractive index and optical absorption", "method": {"name": "r²SCAN+rVV10 by independent particles, moved to HSE06's gap, without excitons, local fields, phonons or spin–orbit coupling", "program": "dft", "known_error": "In our tests on 54 crystals with direct gaps over 1.2 eV, it missed the refractive index measured below the gap by 3% on average, while Abbe numbers were about a quarter too high, and absorption near the edge was often only half the measured."}, "notes": ["Local fields would lower the index and the absorption most for light polarised perpendicular to its layers. In our tests on four layered semiconductors, that index less the one within the layers was 0.2 to 0.6 too high, so a large birefringence may be half the real one, and a small one many times too small or of the wrong sign. If p, d or f levels of I form a band edge, spin–orbit coupling mixes them, which can brighten a weak or forbidden transition, though not one that parity forbids, and can shrink the spread between polarisations.", "The remaining notes are on the crystal's structure and ground state.", "The gap in r²SCAN+rVV10 is typically 20 to 30% too narrow, by our tests.", "With spin–orbit coupling a gap in r²SCAN+rVV10 is usually too narrow, so it needn't be nearer the real one than the gap without."], "caution": "Some of these results are doubtful; see the notes after them.", "structure": {"origin_choice": 2, "cell": {"a": 4.304, "c": 9.017}, "sites": [["Ac", "2c", 0.25, 0.25, 0.1374], ["O", "2a", 0.75, 0.25, 0], ["I", "2c", 0.25, 0.25, 0.6569]], "relaxed_in": "r²SCAN+rVV10", "starting_structure": "a calculated one from the Alexandria database"}, "values": {"refractive_index_at_long_wavelengths": 2.09, "electronic_permittivity": 4.35, "refractive_index_at_589_nm": 2.14, "refractive_index_at_589_nm_by_polarisation": {"across c": 2.16, "along c": 2.1}, "birefringence_at_long_wavelengths": 0.052, "birefringence_at_589_nm": 0.056, "abbe_number": 29, "onset_of_direct_absorption_at_1_per_μm_eV": 5.21, "onset_above_band_gap_eV": 0.4, "onset_of_direct_absorption_at_10_per_μm_eV": 5.66, "direct_absorption_at_589_nm_per_μm": 0, "efficiency_of_an_ideal_solar_cell_0.5_μm_thick_by_direct_absorption_percent": 0.0}, "ground_state": {"method": "r²SCAN+rVV10", "program": "dft", "energy_above_hull_meV_per_atom": 0, "magnetic_order": "none"}, "notes_on_the_results": {"notes": ["Every transition is moved up by 0.57 eV, which makes the least direct gap 4.81 eV, as in HSE06. That is also its band gap.", "The transition across r²SCAN+rVV10's least direct gap, at Γ, is forbidden or nearly so: its Kane energy 2|p|²/m is under 0.01 eV. The first transition at that point whose mean Kane energy is 1 eV or more lies 0.67 eV higher.", "Direct absorption that is under 1 per μm, but can still matter in a thick piece, begins at the least direct gap of 4.81 eV.", "Some polarisation reaches 1 per μm at 5.18 eV, and at 5.50 eV all of them do, a spread of 0.32 eV. By axis, it is first reached at 5.18 eV across c and 5.50 eV along c.", "Up to 12 eV, the mean ε₂, smoothed by 0.1 eV, has peaks of 7.2 at 6.3 eV and 10 at 8.0 eV.", "Spin–orbit coupling, which is left out, narrows the least direct gap by 0.39 eV, and may move the onsets by as much.", "The onsets share the error of HSE06's gap. In our tests on crystals other than halides to which it gave 4 to 6 eV, HSE06 missed 14 measured band gaps by 0.4 eV on average, nearly always too narrow, and 28 edges of absorption by as much, either way."]}, "run_times": {"this_property": ["HSE06 single point with band energies (6 atoms, 36 k-points, bands at 2 k-points): 7 s on 16 vCPUs (AMD EPYC).", "r²SCAN+rVV10 single point with independent-particle optics, 2 runs (6 atoms, 100 k-points): 23 s (1 k-point for the optics, 40 empty bands) and 5.9 min (55 empty bands, k·p interpolation between the k-points) on 4 vCPUs (Intel Xeon).", "Together these used 27 vCPU-minutes."]}}